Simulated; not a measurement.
{"series": "Ions by the loss of X from NF2X, in the gas", "what_changes": "the ligand X", "about": "These values are gathered from the members' own records, and the series may have further members that aren't given here. A pair of members is compared in the methods that have both. The methods disagree on it if two put it in opposite orders, each by more than any stated margin, and it's otherwise too close to tell if one is within that margin. Signs are counted likewise. A percentage is null where the mean size is within the margin. Agreement between methods doesn't show that they're right.", "quantities": [{"quantity": "the threshold at 0 K of dissociative attachment, with the electron on what is lost, in eV", "methods_and_checks": ["A threshold is the least energy that an electron has to bring for the parts at rest, with no barrier or resonance calculated, and a negative one means that the step gives out energy. Single points in PySCF, in a triple-zeta basis with diffuse functions (quadruple zeta for CCSD(T)), on ωB97X-D3(BJ) structures, with a shared spin–orbit shift and, unless the value is vertical, zero-point energy. A member may never have been made. Each ion has the lowest form that any start reached. Other isomers weren't searched for, and may lie lower. Thresholds of attachment aren't checked against measurements."], "members": [{"member": "e⁻ + NHF2 → NF2 + H⁻ (X = H)", "ωB97M-V": 2.33, "PBE0-D3(BJ)": 2.33, "r²SCAN-D4": 2.17, "B2GP-PLYP-D3(BJ)": 2.49, "CCSD(T)": 2.4}, {"member": "e⁻ + NF2Cl → NF2 + Cl⁻ (X = Cl)", "ωB97M-V": -2.09, "PBE0-D3(BJ)": -2.11, "r²SCAN-D4": -2.13, "B2GP-PLYP-D3(BJ)": -2.19, "CCSD(T)": -2.05}, {"member": "e⁻ + NF2Br → NF2 + Br⁻ (X = Br)", "ωB97M-V": -2.3, "PBE0-D3(BJ)": -2.32, "r²SCAN-D4": -2.3, "B2GP-PLYP-D3(BJ)": -2.35, "CCSD(T)": -2.25}], "agreement": {"margin": 0.05, "all methods": {"on_each_member's_sign": {"agree": 3, "disagree": 0}, "on_each_pair's_order": {"agree": 3, "disagree": 0}}, "PBE0-D3(BJ) against ωB97M-V": {"on_each_member's_sign": {"agree": 3, "disagree": 0}, "on_each_pair's_order": {"agree": 3, "disagree": 0}, "mean_difference": -0.0133, "mean_absolute_difference_as_percent_of_the_mean_size": 0.6, "mean_absolute_difference_in_changes_between_members_as_percent_of_their_mean_size": 0.4}, "r²SCAN-D4 against ωB97M-V": {"on_each_member's_sign": {"agree": 3, "disagree": 0}, "on_each_pair's_order": {"agree": 3, "disagree": 0}, "mean_difference": -0.0667, "mean_absolute_difference_as_percent_of_the_mean_size": 3.0, "mean_absolute_difference_in_changes_between_members_as_percent_of_their_mean_size": 3.5}, "B2GP-PLYP-D3(BJ) against ωB97M-V": {"on_each_member's_sign": {"agree": 3, "disagree": 0}, "on_each_pair's_order": {"agree": 3, "disagree": 0}, "mean_difference": 0.00333, "mean_absolute_difference_as_percent_of_the_mean_size": 4.6, "mean_absolute_difference_in_changes_between_members_as_percent_of_their_mean_size": 5.6}, "CCSD(T) against ωB97M-V": {"on_each_member's_sign": {"agree": 3, "disagree": 0}, "on_each_pair's_order": {"agree": 3, "disagree": 0}, "mean_difference": 0.0533, "mean_absolute_difference_as_percent_of_the_mean_size": 2.4, "mean_absolute_difference_in_changes_between_members_as_percent_of_their_mean_size": 0.6}}}, {"quantity": "the threshold at 0 K of dissociative ionisation, in eV", "methods_and_checks": ["A threshold is the least energy that an electron has to bring for the parts at rest, with no barrier or resonance calculated, and a negative one means that the step gives out energy. Single points in PySCF, in a triple-zeta basis with diffuse functions (quadruple zeta for CCSD(T)), on ωB97X-D3(BJ) structures, with a shared spin–orbit shift and, unless the value is vertical, zero-point energy. A member may never have been made. Each ion has the lowest form that any start reached. Other isomers weren't searched for, and may lie lower. The check that follows covers only the members that are marked as within it. On 16 measured thresholds of dissociative ionisation (of halomethanes, three hydrides and three carbonyls), ωB97M-V is off by a mean of 0.25 eV (2.1%), which passes the limit of 3% that was set beforehand, as do its trends."], "members": [{"member": "e⁻ + NHF2 → NF2⁺ + H + 2 e⁻ (X = H)", "ωB97M-V": 14.62, "PBE0-D3(BJ)": 14.62, "r²SCAN-D4": 14.55, "B2GP-PLYP-D3(BJ)": 14.68, "CCSD(T)": 14.69}, {"member": "e⁻ + NF2Cl → NF2⁺ + Cl + 2 e⁻ (X = Cl)", "ωB97M-V": 13.03, "PBE0-D3(BJ)": 13.12, "r²SCAN-D4": 13.15, "B2GP-PLYP-D3(BJ)": 13.01, "CCSD(T)": 13.04}, {"member": "e⁻ + NF2Br → NF2⁺ + Br + 2 e⁻ (X = Br)", "ωB97M-V": 12.47, "PBE0-D3(BJ)": 12.65, "r²SCAN-D4": 12.73, "B2GP-PLYP-D3(BJ)": 12.57, "CCSD(T)": 12.58}], "agreement": {"margin": 0.05, "all methods": {"on_each_member's_sign": {"agree": 3, "disagree": 0}, "on_each_pair's_order": {"agree": 3, "disagree": 0}}, "PBE0-D3(BJ) against ωB97M-V": {"on_each_member's_sign": {"agree": 3, "disagree": 0}, "on_each_pair's_order": {"agree": 3, "disagree": 0}, "mean_difference": 0.09, "mean_absolute_difference_as_percent_of_the_mean_size": 0.7, "mean_absolute_difference_in_changes_between_members_as_percent_of_their_mean_size": 8.4}, "r²SCAN-D4 against ωB97M-V": {"on_each_member's_sign": {"agree": 3, "disagree": 0}, "on_each_pair's_order": {"agree": 3, "disagree": 0}, "mean_difference": 0.103, "mean_absolute_difference_as_percent_of_the_mean_size": 1.1, "mean_absolute_difference_in_changes_between_members_as_percent_of_their_mean_size": 15.3}, "B2GP-PLYP-D3(BJ) against ωB97M-V": {"on_each_member's_sign": {"agree": 3, "disagree": 0}, "on_each_pair's_order": {"agree": 3, "disagree": 0}, "mean_difference": 0.0467, "mean_absolute_difference_as_percent_of_the_mean_size": 0.4, "mean_absolute_difference_in_changes_between_members_as_percent_of_their_mean_size": 5.6}, "CCSD(T) against ωB97M-V": {"on_each_member's_sign": {"agree": 3, "disagree": 0}, "on_each_pair's_order": {"agree": 3, "disagree": 0}, "mean_difference": 0.0633, "mean_absolute_difference_as_percent_of_the_mean_size": 0.5, "mean_absolute_difference_in_changes_between_members_as_percent_of_their_mean_size": 4.7}}}, {"quantity": "the threshold at 0 K of dissociative attachment, with the electron on what remains, in eV", "methods_and_checks": ["A threshold is the least energy that an electron has to bring for the parts at rest, with no barrier or resonance calculated, and a negative one means that the step gives out energy. Single points in PySCF, in a triple-zeta basis with diffuse functions (quadruple zeta for CCSD(T)), on ωB97X-D3(BJ) structures, with a shared spin–orbit shift and, unless the value is vertical, zero-point energy. A member may never have been made. Each ion has the lowest form that any start reached. Other isomers weren't searched for, and may lie lower. Thresholds of attachment aren't checked against measurements."], "members": [{"member": "e⁻ + NHF2 → NF2⁻ + H (X = H)", "ωB97M-V": 2.0, "PBE0-D3(BJ)": 2.09, "r²SCAN-D4": 2.03, "B2GP-PLYP-D3(BJ)": 1.96, "CCSD(T)": 2.04}, {"member": "e⁻ + NF2Cl → NF2⁻ + Cl (X = Cl)", "ωB97M-V": 0.41, "PBE0-D3(BJ)": 0.59, "r²SCAN-D4": 0.63, "B2GP-PLYP-D3(BJ)": 0.29, "CCSD(T)": 0.39}, {"member": "e⁻ + NF2Br → NF2⁻ + Br (X = Br)", "ωB97M-V": -0.16, "PBE0-D3(BJ)": 0.12, "r²SCAN-D4": 0.21, "B2GP-PLYP-D3(BJ)": -0.16, "CCSD(T)": -0.07}], "agreement": {"margin": 0.05, "all methods": {"on_each_member's_sign": {"agree": 2, "disagree": 1}, "on_each_pair's_order": {"agree": 3, "disagree": 0}}, "PBE0-D3(BJ) against ωB97M-V": {"on_each_member's_sign": {"agree": 2, "disagree": 1}, "on_each_pair's_order": {"agree": 3, "disagree": 0}, "mean_difference": 0.183, "mean_absolute_difference_as_percent_of_the_mean_size": 21.4, "mean_absolute_difference_in_changes_between_members_as_percent_of_their_mean_size": 8.8}, "r²SCAN-D4 against ωB97M-V": {"on_each_member's_sign": {"agree": 2, "disagree": 1}, "on_each_pair's_order": {"agree": 3, "disagree": 0}, "mean_difference": 0.207, "mean_absolute_difference_as_percent_of_the_mean_size": 24.1, "mean_absolute_difference_in_changes_between_members_as_percent_of_their_mean_size": 15.7}, "B2GP-PLYP-D3(BJ) against ωB97M-V": {"on_each_member's_sign": {"agree": 3, "disagree": 0}, "on_each_pair's_order": {"agree": 3, "disagree": 0}, "mean_difference": -0.0533, "mean_absolute_difference_as_percent_of_the_mean_size": 6.2, "mean_absolute_difference_in_changes_between_members_as_percent_of_their_mean_size": 5.6}, "CCSD(T) against ωB97M-V": {"on_each_member's_sign": {"agree": 3, "disagree": 0}, "on_each_pair's_order": {"agree": 3, "disagree": 0}, "mean_difference": 0.0367, "mean_absolute_difference_as_percent_of_the_mean_size": 5.8, "mean_absolute_difference_in_changes_between_members_as_percent_of_their_mean_size": 5.1}}}]}